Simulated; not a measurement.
{"formula": "CaSeO4", "space_group": "I4_1/a", "property": "point defect", "of": {"defect": "Er on Ca's site"}, "method": {"name": "HSE06 supercell at one k-point, with the atoms held where r²SCAN left them after a search in PBEsol, and corrected for its size, with the 4f electrons of Er held in the core, as many as Er³⁺ has", "program": "VASP 6.6.1, with our DFT code for the band gap and the permittivities, and pydefect 0.10.1 for the correction", "known_error": "This sort of defect wasn't checked systematically, but donors' levels deeper than 0.1 eV were 0.3 eV from measured ones on average, and anion vacancies' 0.5 eV; any level at which the 4f shell of Er gains or loses an electron is missing, and so is any charge that needs one."}, "notes": ["Charges from +1 to −1 were calculated, in a supercell of 60 atoms whose images lie 9.9 Å apart. There, at one mean-value k-point, away from Γ, VASP relaxed eleven defect structures with PBEsol, and then, with r²SCAN, the best at each charge that the defect held. A relaxation stops, often at its first step in the second functional, once it is predicted to gain under 4 meV more in the first or 8 meV in the second, and that gain is counted. One that runs out of steps may have up to 50 meV left. The size correction (after Kumagai and Oba) uses a static permittivity of 8.7 to 10.1 by axis.", "The remaining notes are on the crystal's structure and ground state.", "The gap in r²SCAN is typically 20 to 30% too narrow, by our tests."], "caution": "Some of these results are doubtful; see the notes after them.", "structure": {"origin_choice": 2, "cell": {"a": 5.055, "c": 11.631}, "sites": [["Ca", "4a", 0, 0.25, 0.125], ["Se", "4b", 0, 0.25, 0.625], ["O", "16f", 0.1319, 0.009, 0.7014]], "relaxed_in": "r²SCAN", "starting_structure": "a calculated one from the Materials Project"}, "values": {"stable_charges": null, "transition_levels": null}, "ground_state": {"method": "r²SCAN", "program": "our DFT code", "energy_above_hull_meV_per_atom": 0, "magnetic_order": "none"}, "notes_on_the_results": {"notes": ["VASP then ran HSE06 on three of the defect's structures and on the perfect cell, with the atoms held. Those are the states that were stable in r²SCAN or might become so, and the hybrid hasn't tested any other charge. The valence-band top is the perfect cell's highest level, moved by r²SCAN's step from its k-point to the true top, and the gap of 5.8 eV is HSE06's by our DFT code.", "Its levels in HSE06 aren't settled, since not every run finished soundly.", "Counting from the valence-band top, the study from r²SCAN's energies, in the same gap, has (+1/−1) at 4.16 eV. Not all of that study's levels are settled.", "These further numbers aren't settled. HSE06 has only a state at a charge of +1, and so no level.", "Another form of this crystal is 1 meV per atom lower, so this one may be unstable to a distortion that this supercell can't hold."]}, "run_times": {"this_property": ["Our DFT code, r²SCAN single point (12 atoms, 75 k-points): 6 s on 4 vCPUs (AMD EPYC).", "Our DFT code, HSE06 single point with band energies (12 atoms, 32 k-points, bands at 1 k-point): 21 s on 16 vCPUs (AMD EPYC).", "Our DFT code, r²SCAN single point with band energies (12 atoms, 128 k-points, bands at 4 k-points): 9 s on 4 vCPUs (AMD EPYC).", "Our DFT code, r²SCAN DFPT Γ-point phonons, permittivity and Born charges with their ground state (12 atoms, 75 k-points, further k-points of its own for the field's response): 24 s on 16 vCPUs (Intel Xeon).", "pydefect, finite-size charge corrections, 11 runs: 2 s each on 4 vCPUs (Intel Xeon), summing to 22 s.", "Its runs, timed or not, include those on the perfect crystal, and the semilocal search for the defect's structures."]}}